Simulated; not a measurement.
{"formula": "YbBi2", "space_group": "Cmcm", "property": "Bader charges", "method": {"name": "r²SCAN+rVV10, with Bader's analysis of the density", "program": "our DFT code", "known_error": "In our tests on over 100 crystals, our DFT code's and VASP's mean charges of an element differed by 0.01 e in the median, and by about 0.3 e at most, in perchlorates, where our DFT code's match a calculation with all the electrons."}, "notes": ["Sites are numbered by element in the order of the structure's list, and are given only where an element's atoms differ by 0.05 e or more.", "A Bader charge is not an oxidation state: in a salt it's usually smaller, and in an alloy it also counts how the atoms share the space.", "Our own script averages the atoms' charges, and gives any maximum of the density on a bond between two like atoms of a non-metal or metalloid to those atoms.", "Electrons between the atoms, as in an electride, count as an atom's unless the density has a maximum there.", "The values leave out spin–orbit coupling.", "The remaining notes are on the crystal's structure and ground state.", "r²SCAN binds trivalent Yb too weakly, by about 0.6 eV for each Yb atom beyond its usual error, and divalent YbCl₂ by 0.4, in our tests against measurement. It also puts Yb's filled 4f levels too high, which narrows the gap of a compound of divalent Yb or closes it."], "caution": "The crystal's structure or ground state is in some doubt; see the notes after the results.", "structure": {"cell": {"a": 4.577, "b": 16.763, "c": 4.573}, "sites": [["Yb", "4c", 0, 0.0996, 0.25], ["Bi", "4c", 0, 0.4333, 0.25], ["Bi", "4c", 0, 0.7447, 0.25]], "relaxed_in": "r²SCAN+rVV10", "starting_structure": "a calculated one from the Materials Project"}, "values": {"mean_charges_e": {"Yb": 1.34, "Bi": -0.67}, "charges_of_unlike_sites_e": {"Bi1": -0.82, "Bi2": -0.52}, "mean_basin_volumes_Å3": {"Yb": 18.4, "Bi": 34.7}}, "ground_state": {"method": "r²SCAN+rVV10", "program": "our DFT code", "energy_above_hull_meV_per_atom": 0, "magnetic_order": "none"}, "notes_on_the_results": {"notes": ["The remaining notes are on the crystal's structure and ground state.", "Spin–orbit coupling takes the ground state's density of states at the Fermi level from 0.53 to 0.81 per eV per atom. So large a change may come from a sharp peak, and is then unreliable."]}, "run_times": {"this_property": ["Our DFT code, r²SCAN+rVV10 single point with Bader charges (6 atoms, 512 k-points): 37 s on 4 vCPUs (AMD EPYC)."]}}